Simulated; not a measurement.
{"formula": "Na3Si17", "space_group": "Fd-3m", "property": "sound speeds, the Debye temperature, and rough estimates of the thermal conductivity", "method": {"name": "Christoffel's equation for sound, starting from the crystal as relaxed in LAK", "program": "VASP 6.6.1", "run_in": "LAK", "by_quantity": ["Debye temperature, longitudinal speed of sound, transverse speed of sound: LAK, from the elastic constants"], "in_general": "The elastic constants, from strained cells in the ground state's own method, give the speeds and the Debye temperature. Cahill's model gives the conductivity of a glass, and Slack's formula a rough one for the crystal, with no scattering calculated and the anharmonicity guessed from Poisson's ratio. In our test on 51 measured crystals, with r²SCAN's elastic constants, Slack's was typically off by a factor of 2.6, either way. The ground state's own program gives the stresses. Our own scripts fit the elastic constants to them, and apply the published formulas."}, "structure": {"origin_choice": 2, "cell": {"a": 14.738}, "sites": [["Na", "8a", 0.125, 0.125, 0.125], ["Na", "16d", 0.5, 0.5, 0.5], ["Si", "8b", 0.375, 0.375, 0.375], ["Si", "32e", 0.2824, 0.2824, 0.2824], ["Si", "96g", 0.0674, 0.0674, 0.8709]], "relaxed_in": "LAK", "starting_structure": "a measured one from the Crystallography Open Database"}, "values": {"longitudinal_sound_speed_of_a_polycrystal_in_km/s": 8.23, "shear_sound_speed_of_a_polycrystal_in_km/s": 4.86, "Debye_mean_of_the_sound_speeds_in_km/s": 5.38, "highest_sound_speed_in_any_direction_in_km/s": 8.24, "lowest_sound_speed_in_any_direction_in_km/s": 4.85, "acoustic_impedance_of_a_polycrystal_in_MRayl": 18.7, "Debye_temperature_from_the_elastic_constants_in_K": 590, "least_lattice_thermal_conductivity_at_300_K_by_Cahill's_model_in_W/(m_K)": 1.09, "lattice_thermal_conductivity_at_300_K_by_Slack's_formula_in_W/(m_K)": null}, "notes_on_the_results": {"notes": ["Sound, from the elastic constants by VASP's LAK: in a polycrystal 8.23 km/s lengthwise and 4.86 in shear, from a bulk modulus of 82.2 GPa, a shear modulus of 53.5 GPa and a density of 2.27 g/cm³. Its acoustic impedance is 18.7 MRayl.", "The three waves' speeds in km/s are 8.24, 4.85 and 4.85 along a. Over all directions they range from 4.85 to 8.24.", "Debye temperature: 590 K, from a mean speed of 5.38 km/s, which is over the single crystal's directions and weights the slowest waves most.", "Cahill's model gives 1.09 W/(m K) at 300 K for the conductivity that its lattice would have as a glass, which is roughly the least that it could have.", "In LAK it is a metal, whose electrons carry and scatter heat, so Slack's estimate is left out."]}, "run_times": {"this_calculation": ["The learned potential PET-OMat, finite-difference Hessian to precondition DFT's relaxation, 2 runs (40 atoms): 14 to 15 s each on 4 vCPUs (AMD EPYC).", "VASP, LAK relaxation in a fixed cell for the elastic constants, 2 runs (40 atoms, 6×6×6 k-mesh): 42 min (4 steps) and 65 min (5 steps) on 32 vCPUs (AMD EPYC).", "Together these used 57 vCPU-hours."]}}